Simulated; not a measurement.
{"formula": "Sr5Cu2", "space_group": "C2/c", "property": "Bader charges", "method": {"name": "r²SCAN, with Bader's analysis of the density", "program": "our DFT code", "known_error": "In our tests on over 100 crystals, our DFT code's and VASP's mean charges of an element differed by 0.01 e in the median, and by about 0.3 e at most, in perchlorates, where our DFT code's match a calculation with all the electrons."}, "notes": ["Sites are numbered by element in the order of the structure's list, and are given only where an element's atoms differ by 0.05 e or more.", "A Bader charge is not an oxidation state: in a salt it's usually smaller, and in an alloy it also counts how the atoms share the space.", "Our own script averages the atoms' charges, and gives any maximum of the density on a bond between two like atoms of a non-metal or metalloid to those atoms."], "caution": "Some of these results are doubtful; see the notes after them.", "values": {"mean_charges_e": null}, "structure": {"cell": {"a": 18.478, "b": 7.347, "c": 8.135, "beta": 97.3}, "sites": [["Sr", "4e", 0, 0.0692, 0.25], ["Sr", "8f", 0.0944, 0.4079, 0.9152], ["Sr", "8f", 0.2129, 0.0775, 0.3159], ["Cu", "8f", 0.1109, 0.2032, 0.5822]], "relaxed_in": "r²SCAN", "starting_structure": "a calculated one from the Alexandria database"}, "ground_state": {"method": "r²SCAN", "program": "our DFT code", "energy_above_hull_meV_per_atom": 66, "magnetic_order": "none"}, "notes_on_the_results": {"notes": ["A run for this analysis departs from the ground state's: a moment differs by 0.19 μB. So one of the two isn't converged, or they are in different states. For that reason its figures, which follow, don't count as the crystal's values.", "Bader charges, in e, as each element's mean: Sr +0.93 and Cu −2.33.", "Where an element's atoms differ, their charges by site are: Sr1 +1.07, Sr2 +0.94 and Sr3 +0.85.", "The atoms' regions have mean volumes, in Å³, of: Sr 32.0 and Cu 56.9.", "The remaining notes are on the crystal's structure and ground state.", "No moments are counted, by the atomic spheres and the net moment, but the run that gives the ground state's energy is spin-polarised, which the real crystal may not be. Its spin density's absolute value adds up to 0.16 μB per atom. Other results here may be for a state without spin."]}, "run_times": {"this_property": ["Our DFT code, r²SCAN single point with Bader charges (14 atoms, 192 k-points, spin-polarised): 3.6 min on 16 vCPUs (Intel Xeon)."]}}